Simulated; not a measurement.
{"formula": "CaLaZn2", "space_group": "Fm-3m", "property": "Bader charges", "method": {"name": "r²SCAN, with Bader's analysis of the density", "program": "our DFT code", "known_error": "In our tests on over 100 crystals, our DFT code's and VASP's mean charges of an element differed by 0.01 e in the median, and by about 0.3 e at most, in perchlorates, where our DFT code's match a calculation with all the electrons."}, "notes": ["A Bader charge is not an oxidation state: in a salt it's usually smaller, and in an alloy it also counts how the atoms share the space.", "Our own script averages the atoms' charges, and gives any maximum of the density on a bond between two like atoms of a non-metal or metalloid to those atoms.", "Electrons between the atoms, as in an electride, count as an atom's unless the density has a maximum there."], "structure": {"cell": {"a": 7.41}, "sites": [["Ca", "4a", 0, 0, 0], ["La", "4b", 0.5, 0.5, 0.5], ["Zn", "8c", 0.25, 0.25, 0.25]], "relaxed_in": "r²SCAN", "starting_structure": "a calculated one from the Materials Project"}, "values": {"mean_charges_e": {"Ca": 1.31, "La": 1.15, "Zn": -1.23}, "mean_basin_volumes_Å3": {"Ca": 15.1, "La": 26.2, "Zn": 30.2}}, "ground_state": {"method": "r²SCAN", "program": "our DFT code", "energy_above_hull_meV_per_atom": 0, "magnetic_order": "none"}, "run_times": {"this_property": ["Our DFT code, r²SCAN single point with Bader charges (4 atoms, 13×13×13 k-mesh): 9 s on 4 vCPUs (AMD EPYC)."]}}